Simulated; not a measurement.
{"title": "Cl₂ breaking its Cl–Cl bond, on bare Ag(111)", "sort": "an etchant's dissociation", "process": "chemical etching, by neutral molecules or atoms in a vacuum, with no ions, light or solvent", "equation": "the surface + Cl₂(g) → 2 Cl (each on 3 Ag)", "notation": "A star marks an atom that is bound to the rest of the solid, a dot a dangling bond, and (g) one molecule or atom in the gas.", "surface": "bare Ag(111).", "molecules": ["Cl₂, chlorine"], "series": [{"series": "A molecule breaks one of its bonds on a bare surface (the surface: bare Ag(111))", "what_changes": "the etchant", "here": "Cl₂"}, {"series": "A molecule breaks one of its bonds on a bare surface (the etchant: Cl₂)", "what_changes": "the surface and its site", "here": "bare Ag(111)"}], "method": {"slab": "The slab was cut from the bulk crystal, with 4 atomic layers. The lowest 2 are held at the bulk's places. For this record DFT relaxed all but the 32 held atoms of the slab's 64 (Ag₆₄), in a periodic cell of 11.53 by 11.53 Å at 120° (1.15 nm²) that is 25 Å high.", "dft": "Plane-wave PAW DFT, with a cutoff of 510 eV (around which the plane waves fade out), a 4×4 mesh of k-points shifted from Γ by 0.5 and 0.5 of a step, Gaussian smearing of 0.2 eV and a dipole correction. Each gas is one molecule in a box, at the same cutoff. Structures were converged on r²SCAN+rVV10's own forces, to 0.03 eV/Å unless a doubt says otherwise, by our optimiser, in which a learned potential only chooses the next point. Each energy is then a single point with a search for lower electronic states, magnetic ones included. The values in rev-vdW-DF2 and RPBE are such single points on r²SCAN+rVV10's structures, and not those methods' own minima or saddles. RPBE has no dispersion term, so can put a state that dispersion binds, as it does a large adsorbed molecule, far too high. The values on a finer k-mesh are single points on the same structures.", "search": "Paths were searched with the potential PET-MAD (PET-MAD-S 1.6, learned from r²SCAN without spin), with D3(BJ) added. From 2 choices of reacting atoms it relaxed 80 poses with the bonds half made, tried to climb from 16 of them to saddles, and drove the bonds from 10 other starts, and found 10 paths, repeats included. The choices were of these sorts: with only Cl drawn to Ag; with Cl drawn to Ag and Cl to Ag. One of the lowest paths was then tried in DFT. A lower path, or another reaction altogether, may exist. Any barrier between the gas and the path's start wasn't searched for in DFT. Beside those counts, a second search from 40 new starts, with another learned potential, offered DFT no further path. The lowest product was sought from poses of the whole gas, and then by 391 relaxations in another learned potential, with the fragments set down at random sites or as in like cases' products. DFT relaxed 4 of the forms that those searches gave. The times that are listed leave out those searches' runs on the potentials.", "zero_point_terms": "They are harmonic, from the vibrations of 3 atoms at and around the reacting bonds, with all the others held."}, "known_errors": ["This sort of step hasn't been checked against measurements. Where 17 saddles from the same search were set against experiments, mostly for small molecules on silicon and metals, r²SCAN+rVV10's energy from the gas was off by 0.38 eV on average (70% of their mean size), and too low in 16. In a related check of 14 measured bonds of H, O, Cl and I atoms to metals, r²SCAN+rVV10 overbound by a mean 12% (28% in the four with a halogen), where RPBE erred by 5%.", "In a random 44 steps with a whole barrier, a harder search from another seed moved that by a mean 0.04 eV (3%), and lowered no highest saddle by over 0.05 eV, but in two it found only a barrier 0.3 or 0.5 eV (5 or 48%) higher. Of eight with a partial or stray path, it lowered one by 1.05 eV (75% of those barriers' mean). Of 11 with no barrier, it gave a saddle in one. ", "Energies are electronic ones, extrapolated to no smearing, with no zero-point, thermal or entropy terms and no spin–orbit coupling. They hold for this slab and coverage, and the slab's size wasn't varied for this case."], "reacting_bonds": {"mechanism_searched": "One Cl–Cl bond parts. The halves were drawn towards open atoms of the surface, but are free to end anywhere, or to part further.", "site_and_mechanism": "with only Cl drawn to Ag", "bonds_to_break": ["Cl65–Cl66"], "pairs_that_the_search_drew_together": ["Ag49–Cl65"]}, "outcome": "No barrier was found along this path. DFT followed it downhill to the reacted state. It starts 0.21 eV below the reactants apart, with the gas's nearest atom 3.9 Å from one of the surface's. The lowest product found is another form of 2 Cl (each on 3 Ag).", "values": [{"quantity": "barrier from the path's start to its end", "definition": "No saddle was found, in r²SCAN+rVV10. The other methods didn't test that.", "eV": {"r²SCAN+rVV10": 0.0}}, {"quantity": "reaction energy", "definition": "The energy of the path's end less that of the reactants apart. It's negative where the step releases energy. The product is the minimum in which this path ends, and may not be the lowest.", "eV": {"r²SCAN+rVV10": -3.99, "rev-vdW-DF2": -3.29, "RPBE": -2.5, "r²SCAN+rVV10 on a finer k-mesh": -3.94}, "agreement": "The slab's 2 methods with dispersion agree on the sign, and span 0.70 eV, or 18% of r²SCAN+rVV10's value. RPBE, without dispersion, has the same sign as r²SCAN+rVV10.", "zero_point_term_to_add_eV": {"r²SCAN+rVV10": 0.01}}, {"quantity": "reaction energy to the lowest product found", "definition": "The energy of the same bond's splitting, to the lowest product of a separate search over sites and conformers, which a learned potential proposed and DFT relaxed. No path to that product was calculated. This case's series take this value. In it Cl65 is bonded to Ag50, Ag49 and Ag54; Cl66 is bonded to Ag61, Ag62 and Ag57.", "eV": {"r²SCAN+rVV10": -4.07, "rev-vdW-DF2": -3.36, "RPBE": -2.55, "r²SCAN+rVV10 on a finer k-mesh": -4.02}, "agreement": "The slab's 2 methods with dispersion agree on the sign, and span 0.71 eV, or 17% of r²SCAN+rVV10's value. RPBE, without dispersion, has the same sign as r²SCAN+rVV10."}], "states": {"about": "All of these are r²SCAN+rVV10's, unless a key names another method. An atom's number is its place in the cell, and a bonded neighbour is any atom within about 1.3 times the sum of the covalent radii, which at a saddle can be a mere contact. Energies count from the surface before the step, with any arriving gas far away. Where a molecule has no bound empty level, its LUMO is a state of its box. A d band's centre is taken from 10 eV below the Fermi level to 5 eV above. The dipole is the whole cell's, and is positive where its positive end is on top.", "in_order": [{"state": "the surface before the step", "is": "a minimum", "bonded_neighbours_Å": {"Ag49": "9 Ag at 2.88 to 2.88"}, "bader_charges_e": {"Ag49": -0.02}, "work_function_eV": 4.51, "d_band_centres_from_the_fermi_level_eV": {"Ag49": -4.42}, "dipole_e_Å": 0.0}, {"state": "the arriving gas", "is": "a molecule of Cl₂", "lengths_Å": {"Cl65–Cl66": 1.99}, "bonded_neighbours_Å": {"Cl65": "Cl66 1.99", "Cl66": "Cl65 1.99"}, "bader_charges_e": {"Cl65": 0.0, "Cl66": 0.0}, "homo_lumo_gap_eV": {"r²SCAN+rVV10": 3.47}}, {"state": "the path's start", "is": "no minimum, but the point from which DFT's free relaxation began, as the potential's search placed it", "energy_eV": -0.21, "lengths_Å": {"Cl65–Cl66": 2.04, "Ag49–Cl65": 3.88}}, {"state": "the path's end", "is": "a minimum", "energy_eV": -3.99, "lengths_Å": {"Cl65–Cl66": 3.86, "Ag49–Cl65": 2.76}, "bonded_neighbours_Å": {"Ag49": "Cl66 2.73, Cl65 2.76, 9 Ag at 2.88 to 2.96", "Cl65": "Ag61 2.58, Ag50 2.58, Ag49 2.76", "Cl66": "Ag52 2.58, Ag53 2.58, Ag49 2.73"}, "bader_charges_e": {"Ag49": 0.22, "Cl65": -0.55, "Cl66": -0.55, "sum over the atoms from the gas": -1.09}, "work_function_eV": 5.1, "dipole_e_Å": -0.36, "other_bonds_since_the_reactants": "Ag49–Cl66, Ag50–Cl65, Ag52–Cl66, Ag53–Cl66 and Ag61–Cl65 formed"}]}, "structures": {"about": "Positions in Å of the reacting groups and the atoms that hold them, with the vacuum along +z. The minima and saddles are r²SCAN+rVV10's. The slab is periodic in its plane, so two bonded atoms may be printed a cell apart.", "the path's start": "Ag49 -0.01 6.66 13.09; Ag50 -1.45 9.15 13.06; Ag52 1.43 4.17 13.04; Ag53 2.87 6.66 13.05; Ag61 -2.89 6.66 13.06; Cl65 -0.56 6.87 16.92; Cl66 -0.55 6.87 18.96", "the path's end": "Ag49 -0.01 6.67 13.10; Ag50 -1.43 9.23 13.06; Ag52 1.43 4.08 13.06; Ag53 2.94 6.71 13.06; Ag61 -2.94 6.61 13.06; Cl65 -1.69 7.63 15.07; Cl66 1.65 5.70 15.05"}, "run_times": ["search for the step's paths with the learned potential PET-MAD and D3(BJ) (66 atoms): 413 s on 16 vCPUs (AMD EPYC).", "starts for a second search with the learned potential PET-MAD and D3(BJ) (66 atoms): 214 s on 8 vCPUs (AMD EPYC).", "searches for saddles and their ends with a learned potential, and not DFT (66 atoms): 18 s on one shared H100.", "r²SCAN+rVV10 relaxation, with the learned potential PET-MAD choosing the steps, 5 runs (64 to 66 atoms): 165 to 517 s each on 16 vCPUs (AMD EPYC 9755, Intel Xeon 6975P-C).", "r²SCAN+rVV10 single point, with a search for lower electronic states, 7 runs (64 to 66 atoms): 643 to 1,126 s each on 16 vCPUs (AMD EPYC, AMD EPYC 9755, Intel Xeon, Intel Xeon 6975P-C).", "r²SCAN+rVV10 relaxation of a molecule in the DFT code, with the learned potential PET-MAD choosing the steps (2 atoms): 10 s on 8 vCPUs (AMD EPYC).", "r²SCAN+rVV10 single point of a molecule in the DFT code, with a search for lower electronic states, 2 runs (2 atoms): 13 to 20 s each on 8 vCPUs (AMD EPYC).", "r²SCAN+rVV10 search for saddles and their ends in the DFT code, with the learned potential PET-MAD choosing the steps (66 atoms): 2,321 s on 16 vCPUs (AMD EPYC).", "rev-vdW-DF2 single point, with a search for lower electronic states, 3 runs (64 to 66 atoms): 343 to 561 s each on 16 vCPUs (AMD EPYC, AMD EPYC 9755, Intel Xeon).", "RPBE single point, with a search for lower electronic states, 3 runs (64 to 66 atoms): 535 to 599 s each on 16 vCPUs (AMD EPYC 9755, Intel Xeon).", "r²SCAN+rVV10 single point, with a search for lower electronic states, 3 runs (64 to 66 atoms): 612 to 938 s each on 32 vCPUs (AMD EPYC, Intel Xeon, Intel Xeon 6975P-C).", "rev-vdW-DF2 single point of a molecule in the DFT code, with a search for lower electronic states (2 atoms): 9 s on 8 vCPUs (AMD EPYC).", "RPBE single point of a molecule in the DFT code, with a search for lower electronic states (2 atoms): 5 s on 8 vCPUs (AMD EPYC).", "r²SCAN+rVV10 force constants by finite differences in the DFT code, 2 runs (64 to 66 atoms): 759 to 1,325 s each on 16 vCPUs (Intel Xeon).", "r²SCAN+rVV10 force constants by finite differences in the DFT code (2 atoms): 23 s on 8 vCPUs (AMD EPYC)."]}